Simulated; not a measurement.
{"formula": "YSc4Zr", "space_group": "Amm2", "property": "relaxed structure and formation energy", "method": {"name": "r²SCAN", "program": "dft", "known_error": "On alloys and other crystals with few anions or none in our tests, it missed measured formation enthalpies by 0.05 eV per atom and volumes by 1.5% on average. Its competing phases and elements may have used any of our builds. Put on one zero, their energies agreed within 0.13 meV per atom in nine of ten, but about one magnetic run in fifty ended in another state."}, "notes": ["A learned potential took the relaxation's first steps, and DFT finished it. No distortion of lower symmetry was looked for, except any that an order of spins or orbitals brings, so the crystal may be unstable against one.", "The hull is built from a list of measured and predicted phases of these elements, in the same method. Most of those were relaxed by a learned potential and then loosely by DFT, which in a few left the potential's cell as it was.", "In our tests the cohesive energies of 22 transition metals missed by 0.4 eV per atom on average, and a compound carries its elements' errors in proportion.", "The states at the Fermi level are averaged over about 0.1 eV.", "A label such as Sc1 counts that element's sites, in the structure's order.", "The formation energy is relative to hcp Y (ferromagnetic in r²SCAN, unlike the real metal; the moments lower that metal by about 40 meV per Y atom), hcp Sc (ferromagnetic in r²SCAN, unlike the real metal; the moments lower that metal by about 40 meV per Sc atom) and ω-Zr (lower in r²SCAN than its usual form).", "Our list of phases has no other structure of this formula, so none was compared.", "r²SCAN can give a metal moments that are too large, or that the real one lacks, and can choose the wrong order."], "values": {"formation_energy_eV_per_atom": 0.042, "energy_above_hull_meV_per_atom": 46, "cohesive_energy_eV_per_atom": 4.28, "band_gap_eV": 0.0, "states_at_fermi_level_per_eV_per_atom": 1.16, "unenhanced_sommerfeld_coefficient_mJ_per_K2_per_mol_of_atoms": 2.74, "density_g_per_cm3": 3.86, "volume_Å3_per_atom": 25.8, "magnetic_order": "antiferromagnetic", "kind_of_order_is_decided_in_this_method": true, "net_moment_μB_per_formula_unit": 0.0, "dimensions_of_bonding": 3, "is_polar": true, "nearest_neighbours_Å": {"Sc–Sc": 3.21, "Sc–Zr": 3.23, "Y–Sc": 3.32}, "neighbours": {"Y": "10 Sc at 3.32 to 3.46 Å and 2 Y at 3.34 Å [anticuboctahedron]", "Sc1": "6 Sc (2 at 3.21, 2 at 3.25 and 2 at 3.34 Å), 4 Zr at 3.25 Å and 2 Y at 3.43 Å [anticuboctahedron]", "Sc2": "8 Sc (2 at 3.21, 4 at 3.28 and 2 at 3.34 Å), 2 Zr at 3.23 Å and 2 Y at 3.46 Å [anticuboctahedron]", "Sc3": "8 Sc (4 at 3.28, 2 at 3.34 and 2 at 3.56 Å), 2 Zr at 3.30 Å and 2 Y at 3.34 Å [anticuboctahedron]", "Sc4": "2 Zr at 3.25 Å, 6 Sc (2 at 3.25, 2 at 3.34 and 2 at 3.56 Å) and 4 Y at 3.32 Å [anticuboctahedron]", "Zr": "10 Sc (2 at 3.23, 6 at 3.25 and 2 at 3.30 Å) and 2 Zr at 3.34 Å [anticuboctahedron]"}, "lowest_mixture_of_other_formulas": [{"formula": "Sc", "share_of_atoms": 0.646}, {"formula": "ScZr8", "space_group": "P6/mmm", "share_of_atoms": 0.188, "formation_energy_eV_per_atom": -0.02, "structure_is_by_analogy": true}, {"formula": "Y", "share_of_atoms": 0.167}], "energy_above_that_mixture_meV_per_atom": 46}, "structure": {"cell": {"a": 5.285, "b": 3.342, "c": 17.525}, "sites": [["Y", "2a", 0, 0, 0], ["Sc", "2a", 0, 0, 0.3293], ["Sc", "2a", 0, 0, 0.6727], ["Sc", "2b", 0.5, 0, 0.1161], ["Sc", "2b", 0.5, 0, 0.4371], ["Zr", "2b", 0.5, 0, 0.7783]], "relaxed_in": "r²SCAN", "before_relaxation": {"source": "a calculated one from the Alexandria database", "space_group": "Amm2", "cell": {"a": 5.195, "b": 3.339, "c": 17.548}, "sites": [["Y", "2a", 0, 0, 0], ["Sc", "2a", 0, 0, 0.329], ["Sc", "2a", 0, 0, 0.6711], ["Sc", "2b", 0.5, 0, 0.1172], ["Sc", "2b", 0.5, 0, 0.4358], ["Zr", "2b", 0.5, 0, 0.7781]]}}, "notes_on_the_results": {"notes": ["The relaxed crystal is itself among the listed phases, one from Alexandria."]}, "run_times": {"relaxation_and_ground_state": ["The learned potential PET-MAD, first guess at the structure, which DFT may not use (6 atoms): 19 s on 4 vCPUs (AMD EPYC).", "r²SCAN single point, 2 runs (6 atoms, spin-polarised): 57 s (60 k-points) and 62 s (560 k-points) on 4 vCPUs.", "r²SCAN relaxation (6 atoms, 288 k-points, spin-polarised, 4 steps): 31 s on 16 vCPUs (AMD EPYC).", "r²SCAN single point, 11 runs (6 atoms, light settings): from 13 s (336 k-points) to 42 s (336 k-points, spin-polarised) on 4 vCPUs (AMD EPYC), summing to 6.2 min.", "r²SCAN single point, 25 runs (spin-polarised): from 24 s (12 atoms, 168 k-points, light settings) to 3.5 min (12 atoms, 192 k-points, light settings) on 16 vCPUs (AMD EPYC), summing to 28 min.", "r²SCAN relaxation (12 atoms, 320 k-points, spin-polarised, 4 steps): 64 s on 16 vCPUs (AMD EPYC).", "r²SCAN single point with band energies (12 atoms, 320 k-points, bands at 123 k-points, spin-polarised): 70 s on 16 vCPUs (AMD EPYC).", "Together these used 8.9 vCPU-hours."]}}